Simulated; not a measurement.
{"material": "amorphous Zn₃₈Sn₃₂In₃₀ oxide", "family": "amorphous oxide semiconductors", "design": {"base": "Sn", "second": "In", "second_percent": 30, "third": "Zn", "third_percent": 38, "fourth": null, "fourth_percent": 0}, "nominal_atomic_percent": {"In": 12.15, "O": 59.51, "Sn": 12.96, "Zn": 15.38}, "method": "One cell of this glass, which learned potentials quenched from the melt and DFT then relaxed. One cell's values scatter about the glass's. Springs kept the hot anions from pairing. So fast a quench leaves more disorder than a real glass has, and the composition may really crystallise or unmix. VASP then calculated the cells in r²SCAN+rVV10 at one k-point, without spin. A cell counts as relaxed if no force is over 0.15 eV/Å. A learned potential proposes how the ions follow a strain or a field, and directions in which it slides are pinned. That can leave one cell's modulus a fifth too high. The moduli are Voigt's averages, an upper bound. Neighbours are counted within 1.32 times the cation's usual distance to its three nearest anions, and their means are over the cations. The mean bond length averages each kind of bond's median. The formation energy is from the elements' crystals and molecules, whose runs had their own cutoff and k-meshes, with no correction. The electrons' responses are plain r²SCAN's. ε∞ is from our DFT code, by perturbation theory on a 3×3×3 mesh, with the cells as VASP had relaxed them. The ions' part of κ is VASP's, with Born charges from a finite field at one k-point. The spectrum is VASP's, of independent electrons on a 3×3×3 mesh, with the empty bands raised by HSE06's shift. Tauc's line is fitted where α is 30,000 to 200,000 per cm, and no gap is given where it ends well below the cells' lowest transitions. The index is at 633 nm, from our DFT code's ε∞, with that spectrum's dispersion.", "check_against_measurements": {"summary": "Against measurements on dense films and bulk glasses of oxides and oxynitrides, this method's mean error, and its root-mean-square error in a change, were: density 1% low and 5% (45 cases); Young's modulus 18% low and 21% (29 cases); index 1% high and 3% (34 cases); dielectric constant κ 3% low and 37% (76 cases); Tauc gap 13% low and 23% (31 cases, and 1 with no value). Over amorphous materials of all sorts, they were 1% high and 2% for 50 bond lengths, and 1% high and 13% for 53 coordination numbers. No formation energy or thermal conductivity was compared. Those cases had ε∞ from VASP's finite field at one k-point, so the index and κ with our DFT code's ε∞ haven't been compared with measurements.", "properties": {"density": {"bar": "met", "least_change_taken_as_resolved": "12%"}, "Young's modulus": {"bar": "missed, with an error in a change of 21% (23% among films), against a bar of 11% and 64% for predicting no change", "least_change_taken_as_resolved": "26%"}, "refractive index": {"bar": "missed, with an error in a change of 4.1% among films, against a bar of 3.5% and 19% for predicting no change", "least_change_taken_as_resolved": "7%"}, "dielectric constant κ": {"bar": "missed, with an error in a change of 37% (45% among films), against a bar of 15% and 90% for predicting no change", "least_change_taken_as_resolved": "57%"}, "mean bond length": {"bar": "missed, with an error in a change of 2.7% among films, against a bar of 2% and 22% for predicting no change", "least_change_taken_as_resolved": "4%"}, "mean coordination number": {"bar": "missed, with an error in a change of 13% (15% among films), against a bar of 10% and 69% for predicting no change", "least_change_taken_as_resolved": "17%"}}}, "atoms_in_the_cell": {"In": 12, "O": 59, "Sn": 13, "Zn": 15}, "density_g_per_cm3": 6.324, "youngs_modulus_gpa": 95.527, "mean_coordination": 5.3, "mean_bond_length_angstrom": 2.08, "formation_energy_ev_per_atom": -1.701, "static_dielectric_constant": 15.405, "refractive_index": 2.159, "bulk_modulus_gpa": 101.748, "shear_modulus_gpa": 35.551, "electronic_dielectric_constant": 4.33, "hse06_gap_between_levels_at_gamma_ev": 1.979, "failures": [], "structure_from_the_learned_potential": {"cubic_cell_side_angstrom": 10.85, "positions_angstrom": {"In": [[4.379, 2.61, 4.589], [1.501, 2.163, 9.317], [2.337, 10.371, 6.521], [10.576, 10.178, 4.391], [5.337, 8.407, 5.724], [8.712, 4.225, 1.409], [9.983, 5.011, 8.926], [1.866, 4.478, 6.818], [7.359, 2.749, 7.157], [5.036, 7.903, 0.175], [0.634, 6.642, 0.67], [4.888, 4.884, 7.706]], "O": [[9.539, 9.389, 7.916], [3.293, 6.082, 6.967], [5.66, 3.021, 8.427], [9.098, 5.604, 4.872], [0.735, 6.332, 6.192], [10.374, 6.98, 2.85], [5.289, 4.258, 3.737], [5.242, 1.244, 2.791], [1.825, 4.917, 1.144], [9.849, 2.426, 0.653], [9.019, 10.514, 10.33], [5.16, 9.469, 1.692], [2.203, 6.081, 4.007], [6.935, 7.261, 5.106], [9.931, 5.324, 0.087], [3.867, 8.378, 4.124], [3.777, 8.759, 9.667], [10.631, 1.062, 8.776], [3.664, 3.379, 6.365], [6.065, 10.135, 4.537], [2.718, 2.773, 3.054], [4.454, 6.166, 9.45], [6.792, 9.032, 7.191], [0.855, 3.773, 5.077], [6.573, 9.305, 10.285], [3.58, 8.64, 6.859], [10.384, 8.264, 10.7], [9.393, 8.421, 5.169], [0.118, 1.771, 3.133], [7.124, 1.601, 10.821], [9.286, 6.606, 7.778], [8.002, 2.835, 3.302], [9.092, 2.879, 6.076], [2.824, 0.747, 8.205], [2.811, 0.069, 2.282], [1.46, 10.577, 10.51], [1.562, 6.19, 9.466], [0.703, 0.768, 5.827], [7.479, 5.448, 2.755], [10.376, 4.302, 2.789], [8.543, 3.447, 8.911], [1.096, 8.953, 5.474], [1.189, 8.714, 8.127], [8.731, 0.24, 4.903], [6.258, 2.058, 5.417], [1.902, 2.195, 0.492], [6.909, 4.455, 0.386], [10.594, 10.016, 2.305], [7.798, 8.288, 2.193], [4.462, 3.537, 0.794], [4.679, 6.489, 1.59], [6.661, 4.755, 6.514], [3.418, 0.589, 4.962], [0.428, 3.573, 8.049], [3.001, 3.614, 8.914], [7.828, 0.228, 2.189], [2.168, 7.934, 1.291], [4.582, 0.802, 10.825], [7.798, 0.886, 8.203]], "Sn": [[7.711, 9.826, 8.73], [10.831, 9.79, 9.488], [8.882, 1.698, 9.812], [10.552, 7.932, 6.821], [5.67, 4.838, 1.901], [6.357, 10.822, 0.835], [8.401, 7.099, 3.603], [4.304, 10.226, 3.435], [0.262, 5.627, 4.236], [3.636, 1.782, 1.477], [7.167, 1.057, 3.919], [0.969, 3.265, 1.891], [2.889, 7.395, 8.54]], "Zn": [[7.96, 6.183, 6.458], [9.313, 8.82, 1.313], [5.931, 3.035, 10.319], [3.116, 7.003, 2.644], [1.601, 1.89, 4.493], [9.678, 0.875, 1.881], [7.152, 4.298, 4.489], [3.01, 4.88, 10.415], [4.045, 2.161, 7.888], [3.3, 10.553, 9.857], [10.434, 1.932, 6.957], [9.755, 2.932, 4.3], [2.491, 7.429, 5.39], [7.853, 9.548, 5.654], [1.521, 9.713, 1.457]]}}, "structure_relaxed_by_dft": {"cubic_cell_side_angstrom": 10.836, "positions_angstrom": {"In": [[4.372, 2.619, 4.585], [1.499, 2.148, 9.31], [2.335, 10.354, 6.514], [10.563, 10.176, 4.377], [5.325, 8.375, 5.716], [8.698, 4.207, 1.406], [9.991, 5.019, 8.92], [1.864, 4.474, 6.821], [7.346, 2.752, 7.152], [5.034, 7.892, 0.176], [0.615, 6.635, 0.684], [4.878, 4.875, 7.704]], "O": [[9.524, 9.384, 7.895], [3.289, 6.077, 6.956], [5.651, 3.01, 8.417], [9.084, 5.593, 4.876], [0.725, 6.318, 6.188], [10.369, 6.962, 2.848], [5.287, 4.262, 3.741], [5.25, 1.243, 2.775], [1.817, 4.915, 1.149], [9.865, 2.426, 0.648], [9.007, 10.495, 10.329], [5.149, 9.46, 1.684], [2.196, 6.054, 4.007], [6.933, 7.253, 5.099], [9.909, 5.318, 0.096], [3.862, 8.354, 4.115], [3.756, 8.745, 9.672], [10.615, 1.054, 8.762], [3.656, 3.375, 6.361], [6.056, 10.125, 4.537], [2.718, 2.775, 3.052], [4.447, 6.158, 9.44], [6.765, 9.031, 7.177], [0.856, 3.753, 5.086], [6.561, 9.298, 10.264], [3.583, 8.631, 6.858], [10.376, 8.256, 10.676], [9.381, 8.417, 5.149], [0.124, 1.752, 3.134], [7.135, 1.627, 0.001], [9.279, 6.615, 7.779], [7.985, 2.829, 3.271], [9.068, 2.881, 6.06], [2.82, 0.735, 8.192], [2.809, 0.069, 2.274], [1.452, 10.58, 10.498], [1.533, 6.176, 9.436], [0.7, 0.759, 5.831], [7.481, 5.441, 2.757], [10.359, 4.281, 2.795], [8.542, 3.454, 8.896], [1.099, 8.943, 5.454], [1.188, 8.709, 8.114], [8.723, 0.249, 4.89], [6.249, 2.06, 5.409], [1.913, 2.196, 0.49], [6.904, 4.471, 0.376], [10.578, 9.997, 2.298], [7.77, 8.257, 2.168], [4.463, 3.542, 0.805], [4.68, 6.49, 1.6], [6.647, 4.759, 6.519], [3.413, 0.586, 4.951], [0.429, 3.561, 8.045], [3.0, 3.603, 8.908], [7.823, 0.203, 2.188], [2.167, 7.917, 1.282], [4.589, 0.814, 10.804], [7.764, 0.893, 8.207]], "Sn": [[7.701, 9.815, 8.709], [10.819, 9.785, 9.468], [8.877, 1.704, 9.801], [10.538, 7.931, 6.8], [5.674, 4.842, 1.904], [6.352, 10.816, 0.829], [8.396, 7.093, 3.591], [4.301, 10.203, 3.426], [0.254, 5.604, 4.239], [3.642, 1.786, 1.477], [7.158, 1.059, 3.907], [0.969, 3.251, 1.89], [2.877, 7.384, 8.532]], "Zn": [[7.954, 6.175, 6.464], [9.274, 8.841, 1.283], [5.921, 3.042, 10.307], [3.102, 6.975, 2.639], [1.61, 1.877, 4.498], [9.663, 0.874, 1.877], [7.16, 4.303, 4.496], [3.011, 4.862, 10.416], [4.04, 2.147, 7.876], [3.301, 10.542, 9.856], [10.432, 1.953, 6.939], [9.739, 2.908, 4.291], [2.487, 7.412, 5.379], [7.832, 9.535, 5.627], [1.518, 9.697, 1.452]]}}, "run_times": ["r²SCAN response to a field in our DFT code, 4 runs (99 to 101 atoms): 28 to 33 s each on one H100."]}